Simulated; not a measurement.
{"step": "AlH2(Me-amd)* → AlH(Me-amd)* + H*", "abbreviations": {"Me-amd": "N,N'-dimethylacetamidinate, C4H9N2"}, "face": "θ-CuAl₂(001)", "about": "Part of a network of reactions for the thermal atomic layer deposition of CuAl2 on itself. The slab was cut from the crystal at rev-vdW-DF2's lattice (a = 6.044, c = 4.870 Å), and is 7.1 Å thick, with its lowest 55% of atoms held and Al outermost. In rev-vdW-DF2 it had the lowest surface energy of 29 endings of 9 low-index faces that aren't polar, each in its smallest cell, at chemical potentials midway between those of the film's equilibria with its two neighbouring solids. In rev-vdW-DF2's tests of this slab with Cl, CO and an adatom, a finer k-mesh than the energies' moved an energy of adsorption by up to 0.07 eV (5.8%), a wider cell (where the site was the same) by 0.02 eV (1.8%), and more held layers by 0.10 eV (8.0%), where the percentages are of those energies' mean size. The film is taken to be this form of the crystal, though it may grow in another, or be amorphous.", "method": "Plane-wave PAW DFT in our DFT code. rev-vdW-DF2 made the structures and vibrations, from starts that learned potentials proposed, and r²SCAN+rVV10, optB88-vdW and RPBE are single points on those structures. optB88-vdW is close kin to rev-vdW-DF2, so their agreement shows little, and RPBE has no dispersion, so it binds large fragments too weakly. A star marks what is adsorbed. Each fragment is alone in its cell on a clean face, where a film that grows is crowded and rough. Energies are electronic, with no zero-point energy unless they say so. The slab is Al64Cu24, with its lowest 48 atoms held, in a cell of 1.46 nm² by 25 Å, with a dipole correction. Its k-mesh is 3×3 for structures and 3×3 for energies, which are extrapolated from a Gaussian smearing of 0.2 eV. Each energy had a search for lower electronic states. rev-vdW-DF2's also tested for a magnet, and the other methods have spin only where it found one. Wavenumbers are with the slab held still, so by the reduced mass the stretch of a bond to one of its atoms is too low, by up to about half where that atom is much the lighter. Reactants and products are each at their lowest found, and apart, from runs that aren't among those timed here. Free molecules and solids were relaxed in rev-vdW-DF2 too, in cells and meshes of their own, and each method has one cutoff for them and the slab. Atoms count as bonded within 1.22 times the sum of their covalent radii plus 0.1 Å, and hollows of different stacking aren't told apart.", "search": "The learned potential PET-MAD began 18 scans and 40 guesses with the bonds half made, and refined the lowest, which it also tried at 24 other places. Another learned potential climbed from 32 copies of the lowest tops. DFT tried 3 of the lowest paths, and a lower one may exist. Moves between sites and conformers are taken to be faster than the step. One calculator jumped between all these structures, which is the likely cause of any warning on its trajectory's energy.", "known_errors": ["Against 15 barriers of small molecules on Ru, Rh, Ir and NiAl, derived from measurements (three are those of functionals that match molecular beams, one of them RPBE), the mean absolute error was 0.41 eV (46% of the mean size) in rev-vdW-DF2, 0.50 (55%) in r²SCAN+rVV10, 0.35 (39%) in optB88-vdW and 0.16 (18%) in RPBE. On average rev-vdW-DF2 put the 7 from the gas 0.56 eV (77%) too low, the 5 splittings on the surface 0.29 eV (31%) too low and the 3 recombinations 0.28 eV (22%) too high. In rev-vdW-DF2, 29 differences between them of over 0.2 eV (0.87 on average) were 58% off, and 86% had the right sign. So rev-vdW-DF2 missed our pass mark (0.2 eV and 25%, with differences under 50% off and 85% right in sign). RPBE met it. Trends between faces are barely tested. No measured case had a halogen, a precursor or a large ligand, or was on Mo or a silicide.", "In all 26 whole reactions that were checked against tabulated enthalpies (of metal halides, carbonyls and RuO₄), all four methods put the way from the gaseous precursor to the film too far uphill, by a mean 1.6 to 1.9 eV a molecule (47% to 57% of the mean size). Their spread doesn't show this error, and how it's shared among the steps is unknown.", "A random 162 steps were searched again on PET-MAD alone, about three times as hard and from another seed. In rev-vdW-DF2 its top was over 0.1 eV lower (about 14% of a typical barrier) in 24, and that much higher in 11. Only 10 of the lower ones were converged saddles that lead to the products, and those were at most 0.5 eV lower.", "As a test of the program alone, VASP made r²SCAN+rVV10 single points on the same structures for 1099 steps of smaller fragments without spin. Its barriers differed from our DFT code's by a mean 0.004 eV (0.6% of their mean size), and by at most 0.03."], "outcome": "The top is a saddle that was converged on DFT's forces, with a negative curvature along its mode. DFT relaxations from its two sides gave the structures before and after it. Those could stop at 0.05 eV/Å, so either may be a shelf and no true minimum.", "top_above_the_reactants_eV": {"rev-vdW-DF2": 0.67, "r²SCAN+rVV10": 0.7, "optB88-vdW": 0.66, "RPBE": 0.67, "range": "0.04 eV, 6% of their mean size (0.04 eV without RPBE)"}, "top_above_the_free_molecule_eV": {"rev-vdW-DF2": -1.5, "r²SCAN+rVV10": -1.88, "optB88-vdW": -1.52, "RPBE": 0.02, "range": "1.90 eV, 154% of their mean size (0.38 eV without RPBE)", "signs": "too near zero to tell"}, "reaction_energy_eV": {"rev-vdW-DF2": 0.3, "r²SCAN+rVV10": 0.65, "optB88-vdW": 0.16, "RPBE": 0.16, "range": "0.49 eV, 154% of their mean size (0.49 eV without RPBE)", "signs": "agree"}, "rates": {"about": "By transition-state theory, at kT/h over the highest in free energy of the top and the two sides, with no tunnelling, diffusion or count of equivalent paths. Where two fragments meet, a constant is per site, and is to be multiplied by both coverages. The adsorbate's atoms vibrate harmonically on a rigid slab, with imaginary modes and those under 50 cm⁻¹ raised to that, which understates the entropy of what is loosely bound.", "°C": [200, 300, 400], "forward": {"rev-vdW-DF2_zero_point_change_to_the_top_eV": -0.06, "rev-vdW-DF2_prefactor_over_the_top_at_300_°C_per_s": "2.7e+13", "log10_rate_constant_per_s": {"rev-vdW-DF2": [6.8, 8.0, 8.9], "r²SCAN+rVV10": [6.4, 7.7, 8.6], "optB88-vdW": [6.9, 8.1, 9.0], "RPBE": [6.8, 8.1, 8.9], "range": [0.5, 0.4, 0.4], "range_without_RPBE": [0.5, 0.4, 0.4]}}, "backward": {"rev-vdW-DF2_zero_point_change_to_the_top_eV": -0.04, "rev-vdW-DF2_prefactor_over_the_top_at_300_°C_per_s": "1.9e+13", "log10_rate_constant_per_s": {"rev-vdW-DF2": [9.7, 10.4, 10.8], "r²SCAN+rVV10": [13.0, 13.1, 13.1], "optB88-vdW": [8.3, 9.2, 9.9], "RPBE": [8.2, 9.2, 9.8], "range": [4.8, 3.9, 3.3], "range_without_RPBE": [4.7, 3.9, 3.2]}}, "from_the_gas": {"about": "Of an ideal gas that is trapped at every collision, and then either leaves or takes this step, on 15 sites a nm².", "collisions_per_site_and_s_at_10_Pa": [7600.0, 6900.0, 6300.0], "log10_chance_per_collision": {"rev-vdW-DF2": [0.0, 0.0, 0.0], "r²SCAN+rVV10": [0.0, 0.0, 0.0], "optB88-vdW": [0.0, 0.0, 0.0], "RPBE": [-7.7, -7.6, -7.5], "range": [7.7, 7.6, 7.5], "range_without_RPBE": [0.0, 0.0, 0.0]}}}, "in_rev-vdW-DF2": {"apart": {"AlH2(Me-amd)*": "Al to 4 Al and 1 Cu; N to 1 Al (×2); C to 1 Al; H to 1 Al (×2)", "AlH(Me-amd)*": "Al to 3 Al; N to 1 Al (×2); C to 1 Al", "H*": "H to 1 Al"}, "along_the_path": {"before": {"eV_against_the_top_on_the_structures_mesh": -0.6, "parting_Al1–H17_Å": 1.87, "bonded": "Al to 4 Al and 1 Cu; N to 1 Al (×2); C to 1 Al; H to 1 Al"}, "top": {"eV_against_the_top_on_the_structures_mesh": 0.0, "parting_Al1–H17_Å": 2.96, "bonded": "Al to 4 Al and 1 Cu; N to 1 Al (×2); C to 1 Al; H to 1 Al"}, "after": {"eV_against_the_top_on_the_structures_mesh": -0.31, "parting_Al1–H17_Å": 3.37, "bonded": "Al to 4 Al and 1 Cu; N to 1 Al (×2); C to 1 Al; H to 2 Al"}}, "at_the_top": {"bonds_to_the_slab_Å": {"Al1–Cu(s)": [2.6], "Al1–Al(s)": [2.81, 2.83, 3.04, 3.05], "N6–Al(s)": [1.91], "C7–Al(s)": [2.13], "N12–Al(s)": [1.97], "H17–Al(s)": [1.63]}, "own_bonds_Å": {"Al1–N6": 1.98, "C2–N6": 1.47, "N6–C7": 1.53, "C7–C8": 1.52, "Al1–N12": 1.98, "C7–N12": 1.52, "N12–C13": 1.47, "Al1–H18": 1.59}, "bader_charge_e": -1.8, "bader_charges_e": {"Al1": 2.04, "C2": 0.32, "N6": -1.52, "C7": -0.06, "C8": 0.02, "N12": -1.5, "C13": 0.31}, "work_function_eV": {"clean": 4.06, "with_it": 3.71}, "d_band_centre_of_the_bonded_atoms_when_clean_eV": -3.8, "largest_move_of_a_slab_atom_Å": 0.47, "wavenumbers_cm-1": "503i 86 104 119 142 183 188 208 217 231 278 292 328 338 356 377 404 440 471 525 540 561 672 730 737 1000 1022 1058 1076 1076 1098 1103 1137 1171 1350 1393 1399 1417 1424 1436 1442 1452 1456 1632 1834 2899 2903 2919 2970 2972 2990 2995 2998 3011", "structure_Å": "Al1 0.00 0.00 1.73; C2 2.24 1.71 2.71; H3 2.00 1.40 3.74; H4 1.67 2.62 2.49; H5 3.31 1.96 2.65; N6 1.86 0.69 1.72; C7 2.46 -0.72 1.83; C8 3.37 -0.88 3.04; H9 2.88 -0.65 4.00; H10 4.24 -0.21 2.94; H11 3.76 -1.90 3.09; N12 1.20 -1.57 1.89; C13 1.10 -2.57 2.97; H14 1.87 -3.36 2.87; H15 1.18 -2.12 3.97; H16 0.11 -3.05 2.89; H17 -2.88 -0.67 1.54; H18 -0.84 0.46 3.00; Cu(s) -0.35 -0.05 -0.84; Al(s) -2.26 -1.31 0.17; Al(s) -1.30 2.15 -0.01; Al(s) 0.63 -2.25 0.14; Al(s) 1.79 1.11 -0.14; Al(s) 3.61 -1.18 0.10"}}, "notes": ["No barrier was sought between the gas and its adsorbed state."], "run_times": ["a search for a fragment's poses with the learned potential PET-MAD (106 atoms): 618 s on 16 vCPUs (AMD EPYC).", "a search for a step's saddles with the learned potential PET-MAD (106 atoms): 1,702 s on 16 vCPUs (AMD EPYC).", "rev-vdW-DF2 search for a saddle and its ends in our DFT code, with the learned potential PET-MAD choosing the steps, 2 runs (106 atoms): 887 to 987 s each on 16 vCPUs (AMD EPYC).", "rev-vdW-DF2 relaxation of a slab in our DFT code (88 atoms): 45 s on 16 vCPUs (AMD EPYC).", "rev-vdW-DF2 single point on a slab in our DFT code, with a search for lower electronic states, 3 runs (88 to 106 atoms): 29 to 287 s each on 16 vCPUs (AMD EPYC).", "r²SCAN+rVV10 single point on a slab in our DFT code, with a search for lower electronic states, 2 runs (88 to 106 atoms): 112 to 229 s each on 16 vCPUs (AMD EPYC).", "optB88-vdW single point on a slab in our DFT code, with a search for lower electronic states, 2 runs (88 to 106 atoms): 32 to 65 s each on 16 vCPUs (AMD EPYC).", "RPBE single point on a slab in our DFT code, with a search for lower electronic states, 2 runs (88 to 106 atoms): 34 to 52 s each on 16 vCPUs (AMD EPYC).", "searches for saddles and their ends with a learned potential, and not DFT (106 atoms): 20 s on one shared H100.", "rev-vdW-DF2 force constants of an adsorbate by finite differences in our DFT code, 3 runs (106 atoms): 1,056 to 1,387 s each on 16 vCPUs (AMD EPYC)."]}